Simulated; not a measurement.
{"subject": "4H-SiC with P on 0.781% of the C sites (3.8×10²⁰ cm⁻³)", "series": ["Dopants on 0.781% of the C sites of 4H-SiC (3.8×10²⁰ cm⁻³)", "P on C in 4H-SiC"], "host": {"name": "4H-SiC", "space_group": "P6_3mc", "conventional_vectors_ang": {"a": [1.539, -2.665, 0.0], "b": [-3.078, 0.0, 0.0], "c": [0.0, 0.0, -10.077]}, "about": "Its lattice was relaxed beforehand in our DFT code, with r²SCAN.", "conduction_edge_at": "M", "valence_edge_at": "Γ"}, "cell": {"about": "One neutral dopant in a periodic cell with the undoped lattice, so the dopants form an ordered array, all of them substitutional, with no pairs, clusters or compensating defects. It doesn't show whether so much can be dissolved, or how much of it would be active in a real sample. In particular, one neutral dopant can't form a negative DX centre by taking another's electron.", "formula": "Si128C127P", "nearest_dopants_apart_ang": 12.3, "vectors_ang": [[12.311, 0.0, 0.0], [-6.156, 10.662, 0.0], [0.0, 0.0, 20.154]]}, "structure": {"method": "r²SCAN in VASP 6.6.1 (our patched build), on a k-mesh of 3×3×3, through Γ, with our own optimiser. PBEsol first relaxed 12 starts with no symmetry in a cell of 72 atoms: the dopant on each of the 2 distinct sites, and on the best one or two, with its neighbours moved out or in, with a bond broken in either of two ways, and shaken. r²SCAN then relaxed the lowest few there, each with the symmetry that it nearly had, and the best once more with no symmetry and a bond stretched. The lowest, and up to three others that might be lower at this concentration, were then relaxed in this cell. A form with less symmetry is taken only if it's lower by about 0.03 eV. In r²SCAN, a dopant whose valence differs from the replaced atom's began with a moment, and unless one is given lost it, or was lower without it. A hybrid's own relaxation, which wasn't run, might trap a carrier that this leaves free.", "site": "C 2a, beside 4 Si (quasi-cubic)", "point_group": "3m", "keeps_the_site's_symmetry": true, "dopant's_move_ang": 0.02, "bonds_ang": ["Si 2.144", "Si 2.144", "Si 2.144", "Si 2.149"], "the_replaced_atom's_bonds_ang": ["Si 1.886", "Si 1.886", "Si 1.886", "Si 1.889"], "atoms_near_the_dopant_ang": ["P 0.000 0.000 0.000", "Si -1.743 -1.006 0.736", "Si 1.743 -1.006 0.736", "Si 0.000 2.013 0.736", "Si 0.000 0.000 -2.149", "C 0.000 -1.810 -2.541", "C -1.567 0.905 -2.541", "C 1.567 0.905 -2.541", "C -1.565 2.705 0.020", "C 1.560 -2.707 0.020", "C 3.125 0.002 0.020", "C 1.564 2.705 0.020", "C -3.125 0.002 0.020", "C -1.560 -2.707 0.020", "C -1.565 -0.904 2.590", "C 1.565 -0.904 2.590", "C 0.000 1.808 2.590", "Si 0.000 0.000 3.170", "Si -1.541 2.676 -1.877", "Si 1.547 -2.672 -1.877", "Si 3.088 -0.003 -1.877", "Si 1.541 2.676 -1.877", "Si -3.088 -0.003 -1.877", "Si -1.547 -2.672 -1.877", "Si -3.086 1.782 0.664", "Si 0.000 -3.564 0.664", "Si 3.086 1.782 0.664"], "other_forms": [{"energy_over_it_eV": 0.0, "site": "C 2b, beside 4 Si (hexagonal)", "point_group": "3m", "keeps_the_site's_symmetry": true, "dopant's_move_ang": 0.0, "bonds_ang": ["Si 2.141", "Si 2.141", "Si 2.141", "Si 2.156"]}], "notes": ["Another site or form lies close, and the other methods might prefer it."]}, "lattice_strain": {"method": "r²SCAN in VASP 6.6.1 (our patched build): the doped cell's stress, less the undoped cell's and corrected for the plane waves' cutoff and the forces left on its atoms, over the host's stiffness. This is the strain that would free the cell, to first order, averaged over the dopant's orientations. It includes the free carriers' own effect. The bands below are at the undoped lattice, and the gap's further change is the undoped host's under this strain, in r²SCAN.", "known_error": "Against measured lattices, for 17 dopants in Si, Ge, diamond, GaAs, GaSb and two oxides, the median error in the strain over the dopants' density was 0.25 Å³, or 9%, with every sign right, which passed our check. In those oxides, Nb's in SrTiO₃ was 1% too large, and Sn's in In₂O₃ 37% too small. It has no layered host.", "mean_linear_strain_percent": 0.154, "by_axis_percent": {"across c": 0.152, "along c": 0.16}, "linear_strain_over_the_dopants'_density_ang3": 4.08, "gap's_further_change_eV": -0.003}, "bands": {"method": "Each method is a self-consistent run in VASP 6.6.1 (our patched build) on the structure above, with a Gaussian smearing of 0.08 eV and no spin–orbit coupling. Our own script unfolds its orbitals by projecting them on the host's Bloch states. A doped cell's band edge is where most of the weight of the host's edge state has gone, so the dopant's own states may lie in the gap beyond it. Where the dopant splits degenerate states, an edge or valley is the mean of those that fold onto one k-point of the cell. Changes are from the same cell with no dopant, and an edge's own shift is against the mean potential at the cores of the host's atoms beyond the dopant's neighbours. A share on an atom is that of the weight within all the atoms' spheres. Carriers count as free where over half of their orbital (or 35%, if that gives a whole number of them) lies on the host's few states nearest the edge, or nearly all on its nearest dozen, and the edge itself holds some. Two filled orbitals that share one such state evenly count as one. The plane waves reach 430 eV, with the PAW files C_GW, P_GW and Si_GW. The undoped host's Fermi surface for that many carriers comes from fine k-meshes of its primitive cell, in the same method, at 0 K, and gives the rigid bands' values. The unfolded band's shift and slope at 4 pairs of k-points then give the values with the dopant, and those with the same carriers in a uniform background in its place. Those points lie away from the array's Bragg planes, on HSE06's surface for the nearest of 0.5, 1, 2 or 3 carriers in the cell. An ordered array also slows an orbital just by mixing in the host's states that it folds nearby, as a random alloy wouldn't. So the slope is divided by that which the same mixture of up to 14 of the nearest would have in the rigid bands. The Fermi level and the edges keep the array's repulsion between those states, except among nearly level ones, whose mean is taken. The optical mass is ne²/ε₀ωp², with ωp unscreened, so a measured plasma edge lies lower by about √ε∞. It has no enhancement by phonons. None of these functionals has the carriers' dynamical screening, which narrows a real doped crystal's gap, and only the hybrid has part of their exchange. The array folds host states near the conduction edge onto each other, and the dopant's self-consistent potential mixes them. The scattering potential is the root-mean-square matrix element between those that first become nearly level, about 0.00 eV from the edge and 1.18 Å⁻¹ apart, times the cell's volume. Where a second band is nearly level at the same wavevector, the mean includes the element with it too, which may be zero by symmetry. In the Born approximation the rate of scattering between them goes as its square. It isn't a mobility, and says nothing of scattering between other states. It's left out where the dopant mixes them strongly with further levels.", "known_error": "The masses missed our check against measured plasma energies: for 10 pairs of host and dopant, HSE06's median error was 32%, and the meta-GGAs' 19 to 34%. In HSE06, Mo in In₂O₃ got no mass, and counts as a miss. P in Ge was within 1%, Sn in In₂O₃ about 10% too light, C in GaAs 45% too heavy, and Nb in SrTiO₃ 65% too light. Two labs' masses for Al in ZnO themselves differ by a factor of 1.8. The rise of the absorption edge, or of the Fermi level over the valence edge, missed our check: for 10 donors in oxides and GaN, HSE06's was always above the measured one, by a median of 0.24 eV, or 82%, and the meta-GGAs' by 0.23 to 0.29 eV. It had the right order in 39 of the 41 pairs of one lab's samples that differ by over 0.05 eV. The gap's narrowing by carriers missed our check: for Si in β-Ga₂O₃ and Zn in GaAs, HSE06 gave only about 12% of that inferred from measurements, and the meta-GGAs about 5%. In our tests on F in ZnO and Al in Si, a cutoff of 620 eV with finer grids moved the meta-GGAs' change of gap, Fermi level and mass by at most 1%. For Al in 54 atoms of Si, a finer k-mesh moved HSE06's by 3%, 1% and under 1%. The array's shape matters. For 147 dopants in two shapes of cell, scaled to one concentration, r²SCAN's change of gap differed by a median of 0.012 eV (28% of it), and for one in ten by over 0.04 eV, or more than its own size. Between two shapes of cell, for 120 donors and acceptors in r²SCAN, the dopant's effect on the Fermi level differed by a median of 0.006 eV (2% of its depth), and for one in ten by over 0.04 eV (9%). Its effect on the mass differed by under 4% of the mass for nine in ten.", "r²SCAN, a meta-GGA": {"k_mesh": "3×3×3, through Γ", "spin": "It was run without spin.", "outcome": "Each dopant gives 1 free electron to the host's conduction band, or 3.8×10²⁰ cm⁻³.", "undoped_gap_eV": 2.605, "gap_change_eV": -0.039, "conduction_edge": {"shift_eV": -0.043, "weight_kept_percent": 90, "on_the_dopant_percent": 1.4, "split_between": [{"shift_eV": -0.105, "weight_percent": 24}, {"shift_eV": -0.021, "weight_percent": 66}, {"shift_eV": 0.074, "weight_percent": 8}]}, "valence_edge": {"shift_eV": -0.004, "weight_kept_percent": 99, "on_the_dopant_percent": 0.6}, "free_electrons": {"with_the_dopant": {"fermi_level_above_the_conduction_edge_eV": 0.198, "fermi_level_above_the_valence_edge_eV": 2.764, "optical_mass_in_electron_masses": 0.408, "unscreened_plasma_energy_eV": 1.13}, "undoped_in_a_uniform_background": {"gap_change_eV": -0.003, "fermi_level_above_the_conduction_edge_eV": 0.212, "optical_mass_in_electron_masses": 0.406, "unscreened_plasma_energy_eV": 1.13}, "undoped_with_rigid_bands": {"fermi_level_above_the_conduction_edge_eV": 0.212, "optical_mass_in_electron_masses": 0.406, "optical_mass_by_axis": {"across c": 0.388, "along c": 0.446}, "unscreened_plasma_energy_eV": 1.13, "states_at_the_fermi_level_per_eV_cm3": 4e+21}, "rigid_bands'_change_with_spin_orbit_coupling": {"fermi_level's_depth_eV": 0.0, "optical_mass_percent": 0}}, "band_at_the_fermi_surface": {"slope_over_the_undoped_band's": 1.0, "at_each_pair_of_k_points": [1.02, 1.01, 0.97, 1.0], "with_only_the_seven_nearest_put_down_to_the_array": 1.01, "with_the_array's_own_slowing": 0.99, "weight_kept_percent": 70, "on_the_dopant_percent": 2.2, "mostly_in_its_shell": "s", "on_the_replaced_atom_when_undoped_percent": 0.4}, "notes": ["The mass with the dopant is rough, and may change much with the cell, since the band keeps only 70% of its weight at the sampled k-points."]}, "TASK, a meta-GGA made for band gaps": {"k_mesh": "3×3×3, through Γ", "spin": "It was run without spin.", "outcome": "Each dopant gives 1 free electron to the host's conduction band, or 3.8×10²⁰ cm⁻³.", "undoped_gap_eV": 2.955, "gap_change_eV": -0.047, "conduction_edge": {"shift_eV": -0.05, "weight_kept_percent": 92, "on_the_dopant_percent": 1.5, "split_between": [{"shift_eV": -0.107, "weight_percent": 26}, {"shift_eV": -0.028, "weight_percent": 66}]}, "valence_edge": {"shift_eV": -0.003, "weight_kept_percent": 99, "on_the_dopant_percent": 0.6}, "free_electrons": {"with_the_dopant": {"fermi_level_above_the_conduction_edge_eV": 0.232, "fermi_level_above_the_valence_edge_eV": 3.14, "optical_mass_in_electron_masses": 0.394, "unscreened_plasma_energy_eV": 1.15}, "undoped_in_a_uniform_background": {"gap_change_eV": -0.01, "fermi_level_above_the_conduction_edge_eV": 0.246, "optical_mass_in_electron_masses": 0.389, "unscreened_plasma_energy_eV": 1.16}, "undoped_with_rigid_bands": {"fermi_level_above_the_conduction_edge_eV": 0.245, "optical_mass_in_electron_masses": 0.39, "optical_mass_by_axis": {"across c": 0.384, "along c": 0.402}, "unscreened_plasma_energy_eV": 1.16, "states_at_the_fermi_level_per_eV_cm3": 3e+21}}, "band_at_the_fermi_surface": {"slope_over_the_undoped_band's": 0.99, "at_each_pair_of_k_points": [0.99, 1.0, 0.97, 1.0], "with_only_the_seven_nearest_put_down_to_the_array": 1.0, "with_the_array's_own_slowing": 1.0, "weight_kept_percent": 74, "on_the_dopant_percent": 2.3, "mostly_in_its_shell": "s", "on_the_replaced_atom_when_undoped_percent": 0.4}, "scattering_potential_for_electrons_eV_ang3": 67.0}, "LAK, a meta-GGA made for gaps and bonding": {"k_mesh": "3×3×3, through Γ", "spin": "It was run without spin.", "outcome": "Each dopant gives 1 free electron to the host's conduction band, or 3.8×10²⁰ cm⁻³.", "undoped_gap_eV": 3.008, "gap_change_eV": -0.05, "conduction_edge": {"shift_eV": -0.054, "weight_kept_percent": 88, "on_the_dopant_percent": 1.5, "split_between": [{"shift_eV": -0.134, "weight_percent": 22}, {"shift_eV": -0.026, "weight_percent": 66}, {"shift_eV": 0.063, "weight_percent": 10}]}, "valence_edge": {"shift_eV": -0.004, "weight_kept_percent": 99, "on_the_dopant_percent": 0.6}, "free_electrons": {"undoped_in_a_uniform_background": {"gap_change_eV": -0.009, "fermi_level_above_the_conduction_edge_eV": 0.207, "optical_mass_in_electron_masses": 0.42, "unscreened_plasma_energy_eV": 1.11}, "undoped_with_rigid_bands": {"fermi_level_above_the_conduction_edge_eV": 0.207, "optical_mass_in_electron_masses": 0.421, "optical_mass_by_axis": {"across c": 0.405, "along c": 0.457}, "unscreened_plasma_energy_eV": 1.11, "states_at_the_fermi_level_per_eV_cm3": 4e+21}}, "notes": ["We couldn't follow the unfolded band at the sampled k-points, where the dopant mixes strongly with it or another band crosses it, so it's given no Fermi level or mass."]}, "no_result": {"HSE06": "It wasn't run in this cell."}, "agreement": "The methods agree on the number of free carriers. At the undoped lattice the gap narrows in r²SCAN, TASK and LAK. Against the rigid bands', the optical mass changes by no more than 8% in r²SCAN and TASK."}, "run_times": ["PBEsol relaxation of a doped cell in VASP, 12 runs (72 atoms): 135 to 414 s each on 8 vCPUs (AMD EPYC, Intel Xeon).", "r²SCAN relaxation of a doped cell in VASP, 5 runs (72 to 256 atoms): 551 to 6,893 s each on 32 vCPUs (AMD EPYC, Intel Xeon).", "r²SCAN bands of the doped cell in VASP (256 atoms): 3,439 s on 32 vCPUs (Intel Xeon).", "r²SCAN bands of the undoped cell in VASP (256 atoms): 3,267 s on 32 vCPUs (Intel Xeon).", "r²SCAN bands of the undoped cell with carriers in a uniform background in VASP (256 atoms): 6,161 s on 32 vCPUs (AMD EPYC).", "TASK bands of the doped cell in VASP (256 atoms): 4,525 s on 32 vCPUs (AMD EPYC).", "TASK bands of the undoped cell in VASP (256 atoms): 3,277 s on 32 vCPUs (AMD EPYC).", "TASK bands of the undoped cell with carriers in a uniform background in VASP (256 atoms): 3,029 s on 32 vCPUs (AMD EPYC).", "LAK bands of the doped cell in VASP (256 atoms): 4,555 s on 32 vCPUs (AMD EPYC).", "LAK bands of the undoped cell in VASP (256 atoms): 4,668 s on 32 vCPUs (Intel Xeon).", "LAK bands of the undoped cell with carriers in a uniform background in VASP (256 atoms): 2,923 s on 32 vCPUs (AMD EPYC).", "r²SCAN stress of the doped cell in VASP (256 atoms): 3,754 s on 32 vCPUs (AMD EPYC).", "r²SCAN stress of the undoped cell in VASP (256 atoms): 3,316 s on 32 vCPUs (AMD EPYC)."]}